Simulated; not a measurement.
{"formula": "ZrTiCo", "space_group": "P2_1/m", "property": "electric field gradients and quadrupole couplings", "method": {"name": "r²SCAN", "program": "dft", "known_error": "In our tests on 74 crystals, 83 quadrupole couplings of various elements lay typically 10% from the measured ones, and within 25% four times in five, though small ones can be far off."}, "notes": ["The gradients are for atoms at rest. Vzz is the tensor's principal value of largest size. A coupling is the size of eQVzz/h, for the isotope's tabulated quadrupole moment Q (Stone, IAEA, INDC(NDS)-0833, 2021).", "The remaining notes are on the crystal's structure and ground state.", "r²SCAN puts the magnetic metals Cr, Fe and Co too low in energy beside many of their compounds, so one that has been made can seem unstable, most of all where that element is among its competing phases."], "caution": "Some of these results are doubtful; see the notes after them.", "structure": {"cell": {"a": 5.117, "b": 3.926, "c": 5.35, "beta": 107.56}, "sites": [["Zr", "2e", 0.0718, 0.25, 0.2665], ["Ti", "2e", 0.4507, 0.25, 0.8149], ["Co", "2e", 0.6394, 0.25, 0.4383]], "relaxed_in": "r²SCAN", "starting_structure": "a calculated one from the Alexandria database"}, "values": {"sites": {"Zr": {"Vzz_1e21_V_per_m2": -8.14, "asymmetry": 0.2, "isotope": "91Zr", "quadrupole_coupling_size_MHz": 34.7, "highest_NQR_line_MHz": 10.3}, "Ti": {"Vzz_1e21_V_per_m2": -2.14, "asymmetry": 0.08, "isotope": "49Ti", "quadrupole_coupling_size_MHz": 12.8, "highest_NQR_line_MHz": 2.74}, "Co": {"Vzz_1e21_V_per_m2": -3.35, "asymmetry": 0.56, "Vzz_axis": "at 79° to its shortest bond (to Ti)", "isotope": "59Co", "quadrupole_coupling_size_MHz": 34.1, "highest_NQR_line_MHz": 7.06}}}, "ground_state": {"method": "r²SCAN", "program": "dft", "energy_above_hull_meV_per_atom": 147, "magnetic_order": "none"}, "notes_on_the_results": {"notes": ["By Löwdin's projections, Co's d orbitals hold 7.90 electrons, and dxy + dx²−y² − (dxz + dyz)/2 − dz² is 0.00, with z along the axis of Vzz. These counts move charge from anions to cations, so they compare only between sites with like neighbours, and to about 0.03 electron. A positive imbalance makes Vzz more positive, but uneven p orbitals, which aren't counted, often outweigh it.", "At Zr and Ti, a coarser mesh of k-points may change the gradient by up to a quarter, or by 0.04 × 10²¹ V/m² where it is small.", "The remaining notes are on the crystal's structure and ground state.", "Another structure of this formula, one from Alexandria in space group Imma, lies 84 meV per atom below the crystal."]}, "run_times": {"this_property": ["r²SCAN single point with electric field gradients, 2 runs (6 atoms): 24 s (1,760 k-points) and 50 s (3,696 k-points) on 16 vCPUs (Intel Xeon).", "r²SCAN single point (6 atoms, 864 k-points): 46 s on 4 vCPUs (Intel Xeon).", "Together these used 23 vCPU-minutes."]}}